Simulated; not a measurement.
{"step": "CH4* → CH3* + H*", "face": "Ir(111)", "about": "Part of a network of reactions for the thermal atomic layer deposition of Ir on itself. The slab was cut from the crystal at rev-vdW-DF2's lattice (a = 3.859 Å), and is 11.1 Å thick, with its lowest 67% of atoms held. In rev-vdW-DF2's tests of this slab with Cl, CO and an adatom, a finer k-mesh than the energies' moved an energy of adsorption by up to 0.02 eV (1.0%), a wider cell (where the site was the same) by 0.05 eV (2.3%), and more held layers by 0.06 eV (2.9%), where the percentages are of those energies' mean size.", "method": "Plane-wave PAW DFT in our DFT code. rev-vdW-DF2 made the structures and vibrations, from starts that learned potentials proposed, and r²SCAN+rVV10, optB88-vdW and RPBE are single points on those structures. optB88-vdW is close kin to rev-vdW-DF2, so their agreement shows little, and RPBE has no dispersion, so it binds large fragments too weakly. A star marks what is adsorbed. Each fragment is alone in its cell on a clean face, where a film that grows is crowded and rough. Energies are electronic, with no zero-point energy unless they say so. The slab is Ir96, with its lowest 64 atoms held, in a cell of 1.03 nm² by 27.5 Å, with a dipole correction. Its k-mesh is 2×2 shifted for structures and 3×3 shifted for energies, which are extrapolated from a Gaussian smearing of 0.2 eV. Each energy had a search for lower electronic states. rev-vdW-DF2's also tested for a magnet, and the other methods have spin only where it found one. Wavenumbers are with the slab held still, so by the reduced mass the stretch of a bond to one of its atoms is too low, by up to about half where that atom is much the lighter. Reactants and products are each at their lowest found, and apart, from runs that aren't among those timed here. Free molecules and solids were relaxed in rev-vdW-DF2 too, in cells and meshes of their own, and each method has one cutoff for them and the slab. Atoms count as bonded within 1.22 times the sum of their covalent radii plus 0.1 Å, and hollows of different stacking aren't told apart.", "search": "The learned potential PET-MAD began 18 scans and 40 guesses with the bonds half made, and refined the lowest, which it also tried at 24 other places. Another learned potential climbed from 32 copies of the lowest tops. DFT tried 1 of the lowest paths, and a lower one may exist. Moves between sites and conformers are taken to be faster than the step. One calculator jumped between all these structures, which is the likely cause of any warning on its trajectory's energy.", "known_errors": ["Against 15 barriers of small molecules on Ru, Rh, Ir and NiAl, derived from measurements (three are those of functionals that match molecular beams, one of them RPBE), the mean absolute error was 0.41 eV (46% of the mean size) in rev-vdW-DF2, 0.50 (55%) in r²SCAN+rVV10, 0.35 (39%) in optB88-vdW and 0.16 (18%) in RPBE. On average rev-vdW-DF2 put the 7 from the gas 0.56 eV (77%) too low, the 5 splittings on the surface 0.29 eV (31%) too low and the 3 recombinations 0.28 eV (22%) too high. In rev-vdW-DF2, 29 differences between them of over 0.2 eV (0.87 on average) were 58% off, and 86% had the right sign. So rev-vdW-DF2 missed our pass mark (0.2 eV and 25%, with differences under 50% off and 85% right in sign). RPBE met it. Trends between faces are barely tested. No measured case had a halogen, a precursor or a large ligand, or was on Mo or a silicide.", "A random 162 steps were searched again on PET-MAD alone, about three times as hard and from another seed. In rev-vdW-DF2 its top was over 0.1 eV lower (about 14% of a typical barrier) in 24, and that much higher in 11. Only 10 of the lower ones were converged saddles that lead to the products, and those were at most 0.5 eV lower.", "As a test of the program alone, VASP made r²SCAN+rVV10 single points on the same structures for 1099 steps of smaller fragments without spin. Its barriers differed from our DFT code's by a mean 0.004 eV (0.6% of their mean size), and by at most 0.03."], "outcome": "The top is a saddle that was converged on DFT's forces, with a negative curvature along its mode. DFT relaxations from its two sides gave the structures before and after it. Those could stop at 0.05 eV/Å, so either may be a shelf and no true minimum.", "top_above_the_reactants_eV": {"rev-vdW-DF2": 0.58, "r²SCAN+rVV10": 0.5, "optB88-vdW": 0.69, "RPBE": 0.91, "range": "0.41 eV, 61% of their mean size (0.19 eV without RPBE)"}, "top_above_the_free_molecule_eV": {"rev-vdW-DF2": 0.45, "r²SCAN+rVV10": 0.31, "optB88-vdW": 0.51, "RPBE": 1.0, "range": "0.69 eV, 122% of their mean size (0.20 eV without RPBE)", "signs": "agree"}, "reaction_energy_eV": {"rev-vdW-DF2": -0.13, "r²SCAN+rVV10": -0.25, "optB88-vdW": -0.08, "RPBE": 0.22, "range": "0.47 eV, 276% of their mean size (0.17 eV without RPBE)", "signs": "differ, but only by RPBE's"}, "rates": {"about": "By transition-state theory, at kT/h over the highest in free energy of the top and the two sides, with no tunnelling, diffusion or count of equivalent paths. Where two fragments meet, a constant is per site, and is to be multiplied by both coverages. The adsorbate's atoms vibrate harmonically on a rigid slab, with imaginary modes and those under 50 cm⁻¹ raised to that, which understates the entropy of what is loosely bound.", "°C": [200, 300, 400], "forward": {"rev-vdW-DF2_zero_point_change_to_the_top_eV": -0.1, "rev-vdW-DF2_prefactor_over_the_top_at_300_°C_per_s": "6.1e+10", "log10_rate_constant_per_s": {"rev-vdW-DF2": [5.7, 6.6, 7.2], "r²SCAN+rVV10": [6.6, 7.3, 7.8], "optB88-vdW": [4.6, 5.6, 6.4], "RPBE": [2.3, 3.7, 4.8], "range": [4.3, 3.6, 3.0], "range_without_RPBE": [2.0, 1.7, 1.4]}}, "backward": {"rev-vdW-DF2_zero_point_change_to_the_top_eV": -0.03, "rev-vdW-DF2_prefactor_over_the_top_at_300_°C_per_s": "6.2e+12", "log10_rate_constant_per_s": {"rev-vdW-DF2": [5.5, 6.8, 7.7], "r²SCAN+rVV10": [5.1, 6.5, 7.4], "optB88-vdW": [4.9, 6.3, 7.3], "RPBE": [5.7, 7.0, 7.9], "range": [0.8, 0.7, 0.6], "range_without_RPBE": [0.6, 0.5, 0.4]}}, "from_the_gas": {"about": "Of an ideal gas that is trapped at every collision, and then either leaves or takes this step, on 15 sites a nm².", "collisions_per_site_and_s_at_10_Pa": [20000.0, 18000.0, 17000.0], "log10_chance_per_collision": {"rev-vdW-DF2": [-5.7, -4.9, -4.3], "r²SCAN+rVV10": [-4.3, -3.7, -3.3], "optB88-vdW": [-6.4, -5.5, -4.8], "RPBE": [-11.6, -9.8, -8.4], "range": [7.3, 6.1, 5.1], "range_without_RPBE": [2.1, 1.8, 1.5]}}}, "in_rev-vdW-DF2": {"apart": {"CH4*": "no bond to the slab", "CH3*": "C to 1 Ir", "H*": "H to 1 Ir"}, "along_the_path": {"before": {"eV_against_the_top_on_the_structures_mesh": -0.58, "parting_C1–H5_Å": 1.11, "bonded": "no bond to the slab"}, "top": {"eV_against_the_top_on_the_structures_mesh": 0.0, "parting_C1–H5_Å": 1.51, "bonded": "C to 1 Ir; H to 1 Ir"}, "after": {"eV_against_the_top_on_the_structures_mesh": -0.48, "parting_C1–H5_Å": 2.42, "bonded": "C to 1 Ir; H to 3 Ir"}}, "at_the_top": {"bonds_to_the_slab_Å": {"C1–Ir(s)": [2.26], "H5–Ir(s)": [1.65]}, "own_bonds_Å": {"C1–H2": 1.09, "C1–H3": 1.09, "C1–H4": 1.1}, "bader_charge_e": 0.06, "bader_charges_e": {"C1": -0.15, "H2": 0.06, "H3": 0.05, "H4": 0.04, "H5": 0.07}, "work_function_eV": {"clean": 5.75, "with_it": 5.25}, "d_band_centre_of_the_bonded_atoms_when_clean_eV": -2.13, "largest_move_of_a_slab_atom_Å": 0.16, "wavenumbers_cm-1": "857i 77 115 120 249 434 817 859 1206 1389 1397 1897 2940 3030 3091", "structure_Å": "C1 0.00 0.00 2.42; H2 -0.93 0.56 2.57; H3 -0.10 -1.06 2.67; H4 0.77 0.46 3.06; H5 1.13 0.25 1.45; Ir(s) 0.12 0.05 0.16"}}, "notes": ["No barrier was sought between the gas and its adsorbed state."], "run_times": ["a search for a fragment's poses with the learned potential PET-MAD (101 atoms): 83 s on 16 vCPUs (AMD EPYC).", "a search for a step's saddles with the learned potential PET-MAD (101 atoms): 995 s on 16 vCPUs (AMD EPYC).", "rev-vdW-DF2 search for a saddle and its ends in our DFT code, with the learned potential PET-MAD choosing the steps (101 atoms): 715 s on 16 vCPUs (AMD EPYC).", "rev-vdW-DF2 relaxation of a slab in our DFT code (96 atoms): 58 s on 16 vCPUs (AMD EPYC).", "rev-vdW-DF2 single point on a slab in our DFT code, with a search for lower electronic states, 3 runs (96 to 101 atoms): 30 to 457 s each on 16 vCPUs (AMD EPYC).", "r²SCAN+rVV10 single point on a slab in our DFT code, with a search for lower electronic states, 2 runs (96 to 101 atoms): 186 to 206 s each on 16 vCPUs (AMD EPYC).", "optB88-vdW single point on a slab in our DFT code, with a search for lower electronic states, 2 runs (96 to 101 atoms): 52 to 87 s each on 16 vCPUs (AMD EPYC).", "RPBE single point on a slab in our DFT code, with a search for lower electronic states, 2 runs (96 to 101 atoms): 39 to 51 s each on 16 vCPUs (AMD EPYC).", "searches for saddles and their ends with a learned potential, and not DFT (101 atoms): 15 s on one shared H100.", "rev-vdW-DF2 force constants of an adsorbate by finite differences in our DFT code (101 atoms): 989 s on 16 vCPUs (AMD EPYC)."]}